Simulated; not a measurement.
{"formula": "Cu2WS4", "space_group": "I-42m", "property": "point defect", "of": {"defect": "S on W's site"}, "method": {"name": "r²SCAN+rVV10 supercell at one k-point, searched from several starting structures in PBEsol, corrected for its size, and set against HSE06's band edges", "program": "VASP 6.6.1, with our DFT code for the band edges and the permittivity, and pydefect 0.10.1 for the correction"}, "notes": ["Charges from +2 to −2 were calculated, in a supercell of 56 atoms whose images lie 10.8 Å apart. There, at one mean-value k-point, away from Γ, VASP relaxed 19 defect structures with PBEsol, and then, with r²SCAN+rVV10, the best at each charge that the defect held. A relaxation stops, often at its first step in the second functional, once it is predicted to gain under 4 meV more in the first or 8 meV in the second, and that gain is counted. One that runs out of steps may have up to 50 meV left. The size correction (after Kumagai and Oba) uses a static permittivity of 5.0 to 7.5 by axis.", "An electron that might trap itself beside it wasn't sought. Only the nearest neighbours are listed, so longer bonds may be left out.", "The remaining notes are on the crystal's structure and ground state.", "r²SCAN+rVV10 puts Cu's and Ag's filled d levels too high, so such a compound's gap is typically 0.6 to 1.1 eV too narrow, and can close."], "caution": "Some of these results are doubtful; see the notes after them.", "values": {"stable_charges": null, "transition_levels": null, "formation_energy_with_fermi_level_at_valence_band_top_eV": null, "formation_energy_with_fermi_level_in_mid_gap_eV": null}, "structure": {"cell": {"a": 5.393, "c": 10.119}, "sites": [["Cu", "4c", 0, 0.5, 0], ["W", "2a", 0, 0, 0], ["S", "8i", 0.239, 0.239, 0.1274]], "relaxed_in": "r²SCAN+rVV10", "starting_structure": "a measured one from the Crystallography Open Database"}, "ground_state": {"method": "r²SCAN+rVV10", "program": "our DFT code", "energy_above_hull_meV_per_atom": 39, "magnetic_order": "none"}, "notes_on_the_results": {"notes": ["The band edges are HSE06's, by our DFT code, 2.3 eV apart. Aligned by the mean electrostatic potential, HSE06's valence-band top lies 0.50 eV below r²SCAN+rVV10's, and its conduction-band bottom 0.23 eV above r²SCAN+rVV10's, whose gap is 1.60 eV with the supercell's settings. These values leave out spin–orbit coupling, which narrows the ground state's gap by 0.02 eV. Unless it is said below, a deep level stays put while those edges move, so its depth changes by that edge's shift.", "The defect's levels aren't settled, since the search for a trapped hole found only one that has at most a quarter of its orbital on any one atom, and whose depth this method can't give.", "What follows is what came out all the same, and none of it is settled. As the Fermi level rises through the gap, the defect's charge goes from +1 to 0. (+1/0) lies 0.35 eV above the valence-band top and 1.98 eV below the conduction-band bottom. But one of the defect's orbitals is on the border between those that move with their band edge and those that don't, which leaves its donor level (between 1.98 and 2.33 eV below the conduction-band bottom) and its deepest level (between 0.00 and 0.35 eV from the nearer band edge) unsettled.", "At a charge of 0, it has 3 S at 2.07 to 2.16 Å and 2 Cu at 2.73 Å, where W had 4 S at 2.23 Å and 4 Cu at 2.70 Å (of which 2 Cu are now 3.43 Å away and 1 S is now 3.22 Å away), and lies 1.2 Å off the site, and one S atom has moved 1.2 Å towards the defect's site, and two S have formed a bond of 2.02 Å. At a charge of +1, with one unpaired electron and 46% of the atoms' spin on two S and two Cu, it has 3 S at 2.05 to 2.26 Å and 2 Cu at 2.74 Å, where W had 4 S at 2.23 Å and 4 Cu at 2.70 Å (of which 2 Cu are now 3.47 Å away and 1 S is now 3.24 Å away), and lies 1.3 Å off the site, and one S atom has moved 1.2 Å towards the defect's site, and two S have formed a bond of 1.98 Å.", "At a charge of −2 it can rearrange, but the best such structure that was found misses being stable by 0.27 eV where it comes nearest: it has 3 S at 2.05 to 2.11 Å and 2 Cu at 2.53 Å, where W had 4 S at 2.23 Å and 4 Cu at 2.70 Å (of which 2 Cu are now 3.46 Å away and 1 S is now 3.85 Å away), and lies 1.3 Å off the site.", "Formation energy, not settled: 1.38 eV with the Fermi level in mid-gap (1.03 eV at the valence-band top and 1.38 eV at the conduction-band bottom), under the conditions of growth that favour the defect most, with chemical potentials, counted from the elements at 0 K, of −0.06 eV for S and −2.63 eV for W, in equilibrium with solid WS₂ from the Materials Project, solid CuS from our own calculations and solid CuS₂ from the Materials Project. Under the conditions that favour it least, it costs 1.05 eV more. These energies put the crystal 39 meV per atom above its competing phases of other formulas, so it is taken as level with them, which narrows the chemical potentials' range or fixes them.", "At a charge of +1 the defect can capture an electron from the conduction-band bottom, which frees 1.98 eV. Its luminescence isn't settled, since its level (+1/0) turns on whether one of its orbitals moves with a band edge, which is in doubt, so these numbers are only for information. The atoms then move, by 1.8 amu^½ Å in mass-weighted distance, and give 0.07 eV to phonons, so the emission peaks at 1.91 eV. They relax too little within the cell for the phonons' energy to be told from noise, but by a classical estimate the band is 0.14 eV wide at half its height at 300 K. As it came, that energy is 37 meV, for a Huang–Rhys factor of 2.0, which is only for information. The two states' parabolas cross 12.6 eV up, which is the classical barrier to capture without light. Any error in HSE06's gap passes into these energies.", "These further numbers aren't settled. At a charge of +1 the search for a trapped hole found one that is bound by 0.23 eV, but only 15% of it lies on its leading atom. The distortion that traps the hole costs 0.09 eV, so that its light would peak at 2.01 eV."], "on_the_method": {"known_error": "This sort of defect wasn't checked systematically, but donors' levels deeper than 0.1 eV were 0.4 eV from measured ones on average, and anion vacancies' 0.6 eV; formation energies were 0.5 eV off for Schottky and Frenkel pairs, nearly all in halides, and a like calculation of neutral oxygen vacancies was 0.8 eV off."}}, "run_times": {"this_property": ["Our DFT code, r²SCAN single point, 2 runs (7 atoms): 7 s (75 k-points) and 10 s (245 k-points) on 4 vCPUs (AMD EPYC).", "Our DFT code, r²SCAN single point with band energies, 3 runs (7 atoms, 75 k-points): from 9 s (bands at 12 k-points) to 14 s (bands at 63 k-points) on 4 vCPUs (AMD EPYC), summing to 34 s.", "Our DFT code, HSE06 single point with band energies (7 atoms, 75 k-points, bands at 5 k-points): 45 s on 16 vCPUs (AMD EPYC).", "Our DFT code, r²SCAN single point with band energies (7 atoms, 147 k-points, bands at 4 k-points): 9 s on 4 vCPUs (AMD EPYC).", "Our DFT code, r²SCAN DFPT Γ-point phonons, permittivity and Born charges with their ground state (7 atoms, 5×5×5 k-mesh, further k-points of its own for the field's response): 22 s on 16 vCPUs (AMD EPYC).", "pydefect, finite-size charge corrections, 27 runs: 2 to 3 s each on 4 vCPUs (AMD EPYC), summing to 67 s.", "Its runs, timed or not, include those on the perfect crystal, and any on an element, but not those behind its hull of competing phases."]}}